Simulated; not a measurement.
{"formula": "SbSe2", "space_group": "C2/m", "property": "Raman spectrum", "method": {"name": "harmonic modes at Γ, from force constants by displacements in r²SCAN+rVV10, and Born charges and Raman tensors by perturbation theory in r²SCAN, with Placzek's formula for a powder's areas at 532 nm and 300 K, off resonance", "program": "The DFT code, with our own scripts for the modes, their symmetries and their areas", "known_error": "In our tests on 40 insulators, half of 110 measured Raman lines were met within 1.4%, and nine in ten within 7%; the line of largest area was the one that is measured strongest in 8 of 10 crystals (whose spectra we took from memory), and no efficiency was set against a measured one."}, "notes": ["Strongest means of largest area. Widths aren't calculated, and a narrow line may stand taller.", "Only a few kinds of bond are examined in naming a mode's motion, so it may also stretch others.", "The values leave out spin–orbit coupling.", "The remaining notes are on the crystal's structure and ground state.", "Without spin–orbit coupling, a narrow gap in r²SCAN+rVV10 of a compound of Sb, Te, Hg or Tl can be too wide as well as too narrow."], "caution": "Some of these results are doubtful; see the notes after them.", "values": {"lines_allowed_by_symmetry": 9, "strongest_line_cm-1": 216, "strongest_line_percent_of_area": 54, "strongest_line_efficiency_1e-9_per_cm_per_sr": 21000, "total_efficiency_1e-9_per_cm_per_sr": 39000, "lines": [{"frequency_cm-1": 51, "symmetry": "Bg", "area_percent_of_strongest": 10, "kinetic_energy_and_motion": "Sb 95%"}, {"frequency_cm-1": 56, "symmetry": "Ag", "area_percent_of_strongest": 24, "kinetic_energy_and_motion": "Se 51%, Sb 49%"}, {"frequency_cm-1": 70, "symmetry": "Bg", "area_percent_of_strongest": 24, "kinetic_energy_and_motion": "Se 96%"}, {"frequency_cm-1": 104, "symmetry": "Ag", "area_percent_of_strongest": 3, "kinetic_energy_and_motion": "Sb 50%, Se 50%"}, {"frequency_cm-1": 137, "symmetry": "Bg", "area_percent_of_strongest": "<1", "kinetic_energy_and_motion": "Se 99%"}, {"frequency_cm-1": 158, "symmetry": "Ag", "area_percent_of_strongest": 4, "kinetic_energy_and_motion": "Se 63%, Sb 37%"}, {"frequency_cm-1": 171, "symmetry": "Ag", "area_percent_of_strongest": 19, "kinetic_energy_and_motion": "Se 65%, Sb 35%"}, {"frequency_cm-1": 216, "symmetry": "Ag", "area_percent_of_strongest": 100, "kinetic_energy_and_motion": "Se 73%, Sb 27%"}, {"frequency_cm-1": 264, "symmetry": "Ag", "area_percent_of_strongest": 2, "kinetic_energy_and_motion": "Se 99%; stretches Se–Se"}], "optical_modes_by_where_symmetry_allows_them": {"Raman": "6Ag + 3Bg", "infrared": "2Au + 4Bu"}, "mean_electronic_permittivity": 12.0}, "structure": {"cell": {"a": 11.287, "b": 4.031, "c": 7.951, "beta": 109.73}, "sites": [["Sb", "4i", 0.1056, 0, 0.3264], ["Se", "4i", 0.3463, 0, 0.3961], ["Se", "4i", 0.389, 0, 0.927]], "relaxed_in": "r²SCAN+rVV10", "starting_structure": "a calculated one from the Alexandria database"}, "ground_state": {"method": "r²SCAN+rVV10", "program": "dft", "energy_above_hull_meV_per_atom": 10, "magnetic_order": "none"}, "notes_on_the_results": {"notes": ["In the vibration at 216 cm⁻¹, with the largest move of an atom taken as 0.1 Å, the first-order changes of length include +0.01 to +0.15 Å for Sb–Se (2.58 to 2.90 Å long, and changing most at 2.58).", "For the three strongest lines, the sites with at least 15% of the kinetic energy are: Se1 (72%) and Sb (27%) in the Ag line at 216 cm⁻¹; Sb (49%), Se2 (29%) and Se1 (21%) in the Ag line at 56 cm⁻¹; Se2 (54%) and Se1 (42%) in the Bg line at 70 cm⁻¹. An element's sites are numbered in the structure's order.", "With a least direct gap of only 1.01 eV in r²SCAN+rVV10, the Raman strengths are rough, and in our test a gap of 1.2 eV gave ZnO the wrong strongest line. They grow fast as a gap narrows, so any error in the gap shows in them, and a laser of 2.33 eV that is near the real gap, or above it, gives other strengths, by resonance.", "A separate calculation of its harmonic spectrum, by frozen waves, found no imaginary mode at its own wavevectors.", "The remaining notes are on the crystal's structure and ground state.", "The crystal lies 10 meV per atom above another structure of this formula, one built by analogy with a form of BiSe₂, in space group C2/m too but with its atoms arranged differently."]}, "run_times": {"this_property": ["r²SCAN+rVV10 finite-difference Γ-point phonons with their ground state, 2 runs (6 atoms): 38 s (144 k-points) and 1.9 min (576 k-points) on 16 vCPUs (AMD EPYC).", "r²SCAN DFPT permittivity and Born charges with their ground state (6 atoms, 144 k-points, 450-point k-mesh for the density and further k-points of its own for the field's response): 72 s on 16 vCPUs (AMD EPYC).", "r²SCAN DFPT Raman tensors and χ⁽²⁾ with their ground state (6 atoms, 108 k-points, 1,183-point k-mesh for the density and further k-points of its own for the field's response): 5.1 min on 16 vCPUs (AMD EPYC).", "Together these used 2.4 vCPU-hours."]}}